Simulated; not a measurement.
{"formula": "SnGeS3", "space_group": "P2_1/c", "property": "point defect", "of": {"defect": "interstitial H"}, "method": {"name": "r²SCAN+rVV10 supercell at one k-point, searched from several starting structures in PBEsol, corrected for its size, and set against HSE06's band edges", "program": "VASP 6.6.1, with our DFT code for the band edges and the permittivity, and pydefect 0.10.1 for the correction", "known_error": "Hydrogen's levels were 0.07 eV from measured ones on average in eight semiconductors; formation energies were 0.5 eV off for Schottky and Frenkel pairs, nearly all in halides, and a like calculation of neutral oxygen vacancies was 0.8 eV off."}, "notes": ["Charges from +1 to −1 were calculated, in a supercell of 60 atoms whose images lie 10.1 Å apart. There, at one mean-value k-point, away from Γ, VASP relaxed twelve defect structures with PBEsol, and then, with r²SCAN+rVV10, the best at each charge that the defect held. A relaxation stops, often at its first step in the second functional, once it is predicted to gain under 4 meV more in the first or 8 meV in the second, and that gain is counted. One that runs out of steps may have up to 50 meV left. The size correction (after Kumagai and Oba) uses a static permittivity of 9 to 57 by axis.", "H₂ is taken as no richer than at 1000 K and 1 bar, and all else is at 0 K. Steam and hydrogen's other gaseous compounds are counted only as solids at 0 K, so in a crystal that hydrogen reduces easily the true formation energy is higher.", "Only its likeliest places were calculated, so a lower one may have been missed. Only the nearest neighbours are listed, so longer bonds may be left out.", "The remaining notes are on the crystal's structure and ground state.", "The gap in r²SCAN+rVV10 is typically 20 to 30% too narrow, by our tests."], "caution": "The crystal's structure or ground state is in some doubt; see the notes after the results.", "values": {"host_band_gap_eV": 2.17, "stable_charges": [1, -1], "transition_levels": [{"charges": "+1/-1", "above_valence_band_eV": 1.11, "below_conduction_band_eV": 1.05}], "formation_energy_with_fermi_level_at_valence_band_top_eV": {"+1": 0.42, "0": 2.07, "-1": 2.65}, "formation_energy_with_fermi_level_in_mid_gap_eV": 1.51, "growth_for_these_energies": {"favours_the_defect": "most", "chemical_potentials_from_elements_at_0_K_eV": {"H": -0.71}, "in_equilibrium_with": ["H₂ gas at 1000 K and 1 bar"]}}, "structure": {"cell": {"a": 7.312, "b": 10.14, "c": 6.849, "beta": 105.2}, "sites": [["Sn", "4e", 0.1234, 0.0802, 0.2743], ["Ge", "4e", 0.3177, 0.7093, 0.4966], ["S", "4e", 0.0529, 0.6769, 0.9196], ["S", "4e", 0.2225, 0.5054, 0.415], ["S", "4e", 0.4907, 0.2159, 0.6873]], "relaxed_in": "r²SCAN+rVV10", "starting_structure": "a measured one from the Crystallography Open Database"}, "ground_state": {"method": "r²SCAN+rVV10", "program": "our DFT code", "energy_above_hull_meV_per_atom": 0, "magnetic_order": "none"}, "notes_on_the_results": {"notes": ["Aligned by the mean electrostatic potential, HSE06's valence-band top lies 0.22 eV below r²SCAN+rVV10's, and its conduction-band bottom 0.28 eV above r²SCAN+rVV10's, whose gap is 1.67 eV with the supercell's settings. These values leave out spin–orbit coupling, which hardly changes the ground state's gap. Unless it is said below, a deep level stays put while those edges move, so its depth changes by that edge's shift.", "The level (+1/−1) takes more than one electron at once (negative U), and there the charge 0 lies 0.53 eV higher.", "At a charge of +1, it has 1 S at 1.35 Å. At a charge of −1, it has 1 Ge at 1.57 Å.", "The remaining notes are on the crystal's structure and ground state.", "Learned potentials relaxed some other structures of this formula and put them higher, and DFT didn't calculate them, so one may still be lower."]}, "run_times": {"this_property": ["Our DFT code, r²SCAN single point (20 atoms, 20 k-points): 8 s on 4 vCPUs (AMD EPYC).", "Our DFT code, r²SCAN single point (20 atoms, 90 k-points): 15 s on 16 vCPUs (AMD EPYC).", "Our DFT code, r²SCAN single point with band energies, 2 runs (20 atoms, 20 k-points): 9 s (bands at 30 k-points) and 16 s (bands at 78 k-points) on 16 vCPUs (AMD EPYC).", "Our DFT code, r²SCAN single point with band energies (20 atoms, 20 k-points, bands at 10 k-points): 10 s on 4 vCPUs (AMD EPYC).", "Our DFT code, HSE06 single point with band energies (20 atoms, 24 k-points, bands at 2 k-points): 2.1 min on 32 vCPUs (AMD EPYC).", "Our DFT code, r²SCAN single point with band energies (20 atoms, 40 k-points, bands at 4 k-points): 20 s on 4 vCPUs (AMD EPYC).", "Our DFT code, r²SCAN DFPT Γ-point phonons, permittivity and Born charges with their ground state (20 atoms, 32 k-points, further k-points of its own for the field's response): 88 s on 16 vCPUs (AMD EPYC).", "Our DFT code, r²SCAN DFPT Γ-point phonons with their ground state (20 atoms, 120 k-points): 2.5 min on 16 vCPUs (AMD EPYC).", "pydefect, finite-size charge corrections, 15 runs: 2 to 6 s each on 4 vCPUs (AMD EPYC), summing to 50 s.", "Its runs, timed or not, include those on the perfect crystal, and any on an element, but not those behind its hull of competing phases."]}}